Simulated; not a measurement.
{"formula": "Y3ScMg12", "space_group": "P4/mmm", "property": "plasma frequency and Fermi velocity", "method": {"name": "r²SCAN", "program": "The DFT code and BoltzTraP2 26.3.1", "known_error": "In our tests on 28 metals, its plasma frequencies missed the measured ones by 13% in the median and were mostly too high, most of all in the magnets Fe and FeSn, at 1.7 and 2.6 times the measured."}, "notes": ["BoltzTraP2 interpolated the bands from 6468 irreducible k-points. The sums over the Fermi surface are at 300 K, without spin–orbit coupling. The plasma frequency is Drude's, unscreened. All electrons are taken to have one mean free path λ, which isn't calculated. Correlations that make electrons heavier are left out."], "structure": {"cell": {"a": 4.739, "c": 17.623}, "sites": [["Y", "1a", 0, 0, 0], ["Y", "2g", 0, 0, 0.2583], ["Sc", "1b", 0, 0, 0.5], ["Mg", "1c", 0.5, 0.5, 0], ["Mg", "1d", 0.5, 0.5, 0.5], ["Mg", "2h", 0.5, 0.5, 0.2591], ["Mg", "4i", 0, 0.5, 0.1293], ["Mg", "4i", 0, 0.5, 0.3844]], "relaxed_in": "r²SCAN", "starting_structure": "a calculated one from the Alexandria database"}, "values": {"plasma_frequency_eV": 4.36, "rms_fermi_velocity_1e5_m_per_s": 4.63, "resistivity_times_mean_free_path_1e-16_ohm_m2": 13.5, "lowest_plasma_frequency_eV": 4.35, "highest_plasma_frequency_eV": 4.39, "resistivity_times_mean_free_path_along_best_axis_1e-16_ohm_m2": 13.2, "resistivity_times_mean_free_path_along_worst_axis_1e-16_ohm_m2": 14.2}, "ground_state": {"method": "r²SCAN", "program": "dft", "energy_above_hull_meV_per_atom": 25, "magnetic_order": "none"}, "notes_on_the_results": {"notes": ["The plasma frequency is 4.35 eV in the ab plane and 4.39 along c, with a root mean square of 4.36. On their own k-mesh, these sums have 0.84 states per eV and atom at the Fermi level.", "The resistivity times λ is 13.2 × 10⁻¹⁶ Ω m² in the ab plane and 14.2 along c, with a harmonic mean of 13.5."]}, "run_times": {"this_property": ["r²SCAN single point with band energies, 18 runs (16 atoms, 144 k-points): from 7 s (bands at 30 k-points) to 89 s (bands at 1,293 k-points) on 16 vCPUs (AMD EPYC), summing to 14 min.", "BoltzTraP2, band interpolation and Boltzmann transport, 6 runs (16 atoms, 14 bands): from 3 s (30 irreducible k-points) to 44 s (2,400 irreducible k-points) on 4 vCPUs (AMD EPYC), summing to 74 s.", "BoltzTraP2, band interpolation and Boltzmann transport (16 atoms, 14 bands, 6,468 irreducible k-points): 3.9 min on 32 vCPUs (AMD EPYC).", "Together these used 5.8 vCPU-hours."]}}